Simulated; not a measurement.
{"formula": "Pb3Zn3(TeO6)(PO4)2", "space_group": "P321", "property": "Bader charges", "method": {"name": "r²SCAN, with Bader's analysis of the density", "program": "our DFT code", "known_error": "In our tests on over 100 crystals, our DFT code's and VASP's mean charges of an element differed by 0.01 e in the median, and by about 0.3 e at most, in perchlorates, where our DFT code's match a calculation with all the electrons."}, "notes": ["Sites are numbered by element in the order of the structure's list, and are given only where an element's atoms differ by 0.05 e or more.", "A Bader charge is not an oxidation state: in a salt it's usually smaller, and in an alloy it also counts how the atoms share the space.", "Our own script averages the atoms' charges, and gives any maximum of the density on a bond between two like atoms of a non-metal or metalloid to those atoms.", "The values leave out spin–orbit coupling.", "The remaining notes are on the crystal's structure and ground state.", "The gap in r²SCAN is typically 20 to 30% too narrow, by our tests.", "With spin–orbit coupling a gap in r²SCAN is usually too narrow, so it needn't be nearer the real one than the gap without."], "values": {"mean_charges_e": {"Pb": 1.5, "Zn": 1.39, "P": 3.85, "Te": 3.44, "O": -1.41}, "charges_of_unlike_sites_e": {"O1": -1.55, "O2": -1.26, "O3": -1.53}, "mean_basin_volumes_Å3": {"Pb": 22.7, "Zn": 10.2, "P": 2.9, "Te": 8.4, "O": 14.6}}, "structure": {"cell": {"a": 8.402, "c": 5.195}, "sites": [["Pb", "3e", 0.4063, 0, 0], ["Zn", "3f", 0.7506, 0, 0.5], ["P", "2d", "1/3", "2/3", 0.4526], ["Te", "1a", 0, 0, 0], ["O", "2d", "1/3", "2/3", 0.7458], ["O", "6g", 0.0923, 0.2165, 0.7883], ["O", "6g", 0.2007, 0.7269, 0.3382]], "relaxed_in": "r²SCAN", "starting_structure": "a measured one from the Crystallography Open Database"}, "ground_state": {"method": "r²SCAN", "program": "our DFT code", "energy_above_hull_meV_per_atom": 0, "magnetic_order": "none"}, "run_times": {"this_property": ["Our DFT code, r²SCAN single point with Bader charges (23 atoms, 175 k-points): 50 s on 4 vCPUs (AMD EPYC)."]}}